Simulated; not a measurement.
{"formula": "Zn3(AsO4)2·8H2O", "space_group": "C2/m", "property": "large polarons", "method": {"name": "r²SCAN+rVV10, by Fröhlich's model and Feynman's solution of it, from the band masses, the Born charges and the vibrations at Γ, with the response to a field in r²SCAN", "program": "dft", "known_error": "In our tests on six simple semiconductors and halides, the electrons' coupling lay within 20% of the value that follows from measurements in five (listed by Devreese, arXiv:cond-mat/0004497) and was half of it in CuCl (whose measured phonon we took from memory), and holes, edges of d or f bands and compounds of Pb, Bi or Po weren't tested."}, "notes": ["Spin–orbit coupling is left out. Where an edge is made of the levels of As, other than s levels, it can change that carrier's mass severalfold, and the other values change with the mass.", "Masses are in electron masses, at the polar phonons' energy from each band edge, and α is the Fröhlich coupling. The model leaves out short-range forces, which can trap a carrier whatever its α.", "Here k is in the reciprocal vectors of the cell that is given.", "The remaining notes are on the crystal's structure and ground state.", "The gap in r²SCAN+rVV10 is typically 20 to 30% too narrow, by our tests."], "caution": "The crystal's structure or ground state is in some doubt; see the notes after the results.", "values": {"electron_frohlich_coupling": 1.99, "electron_polaron_binding_meV": 149, "electron_polaron_mass_m_e": 0.64, "hole_frohlich_coupling": 9.07, "hole_polaron_binding_meV": null, "hole_polaron_mass_m_e": null, "mean_longitudinal_polar_phonon_meV": 73}, "structure": {"cell": {"a": 10.18, "b": 13.063, "c": 4.724, "beta": 105.2}, "sites": [["Zn", "2a", 0, 0, 0], ["Zn", "4g", 0, 0.3816, 0], ["H", "8j", 0.0346, 0.2132, 0.2813], ["H", "8j", 0.1224, 0.083, 0.64], ["H", "8j", 0.1261, 0.2965, 0.4869], ["H", "8j", 0.1879, 0.1322, 0.9509], ["As", "4i", 0.315, 0, 0.3742], ["O", "4i", 0.1474, 0, 0.3804], ["O", "4i", 0.4063, 0, 0.7279], ["O", "8j", 0.0992, 0.1176, 0.8077], ["O", "8j", 0.1003, 0.2684, 0.2865], ["O", "8j", 0.159, 0.3895, 0.7901]], "relaxed_in": "r²SCAN+rVV10", "starting_structure": "a measured one from the Crystallography Open Database"}, "ground_state": {"method": "r²SCAN+rVV10", "program": "dft", "energy_above_hull_meV_per_atom": 0, "magnetic_order": "none"}, "notes_on_the_results": {"notes": ["ε∞ is 2.81 and ε₀ is 6.66, and 1/ε∞ − 1/ε₀, as a mean over directions, is 0.206. The longitudinal polar modes that screen most lie between 27 and 121 meV. One mean stands for them only roughly.", "Electrons, at Γ: the conductivity mass is 0.44, and α uses ⟨√m⟩² = 0.44. Summed over the polar modes, α is 1.99, and with a mean phonon of 73 meV the length √(ħ/2mω) is 10.9 Å. The polaron is bound by 149 meV, and its mass is 0.64.", "Holes, at the zone-boundary point k = (1, 0, −0.5): the conductivity mass is 8.1, and α uses ⟨√m⟩² = 9.0. Summed over the polar modes, α is 9.07, and with a mean phonon of 73 meV the length √(ħ/2mω) is 2.4 Å. The polaron is bound by 848 meV, and its mass is 800. By direction and band, the masses run from about 5.0 to 16 or more, so one mass stands for them only roughly. The polaron's binding and mass count as no value, since so strongly coupled a carrier may well trap itself and hop, which a large polaron's model doesn't describe.", "The remaining notes are on the crystal's structure and ground state.", "Learned potentials relaxed some other structures of this formula and put them higher, and DFT didn't calculate them, so one may still be lower."]}, "run_times": {"this_property": ["r²SCAN+rVV10 finite-difference Γ-point phonons with their ground state (37 atoms, 36 k-points): 7.0 min on 16 vCPUs (Intel Xeon).", "r²SCAN DFPT permittivity and Born charges with their ground state (37 atoms, 36 k-points, further k-points of its own for the field's response): 18 s on 16 vCPUs (AMD EPYC).", "r²SCAN+rVV10 single point with band energies, 2 runs (37 atoms, 36 k-points, bands at 105 k-points): 10 s each on 16 vCPUs (AMD EPYC).", "Together these used 2.0 vCPU-hours."]}}